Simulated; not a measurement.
{"formula": "FeInZrS3", "space_group": "Cmcm", "property": "orbital make-up of the electronic states", "method": {"name": "r²SCAN, with Löwdin's projections of the states", "program": "our DFT code", "known_error": "In our tests on 61 crystals, our DFT code and VASP agreed within 0.05 eV on a centre and 1 point on a share nine times in ten, but another choice of orbitals often changes a share by 10 to 60% of itself, and typically moves a centre by 0.1 eV, or by 0.3 for an early metal's d and 0.7 for a metal's p."}, "notes": ["Our DFT code projects the states on free atoms' orbitals, made orthogonal by Löwdin's method, and our own script averages over energy, so counts and shares are approximate.", "A shell's centre is the mean energy of the middle 80% of its filled states, over all its element's atoms, and its marks are the means around their 10% and 90% points. Its count includes its share of the bonds, so a formally empty shell has one too.", "Energies are from the Fermi level, and states are counted down to −12 eV, or −17 for In 5s, In 5p, Zr 4d and S 3p. A shell may have gaps between its marks, so its centre is a mean and needn't be a level. Weight in a distant band can pull a mark far out, and the centre too.", "Densities of states are of both spins, and are converged to about 5%, except beside narrow peaks and in dips. Those at the Fermi level are averaged over about 0.1 eV, so beside a steep edge they take in its tail.", "The rest of the states lies in shells that aren't named, such as most elements' outer s, or in no orbital, as between the atoms. Most metals' empty p shells aren't projected on, so their neighbours' counts and shares take in part of that weight.", "These states are calculated without spin–orbit coupling, which would split In 5p.", "The remaining notes are on the crystal's structure and ground state.", "Without a U, r²SCAN can turn an insulating sulfide or selenide with moments into a metal, as r²SCAN did GaV₄S₈ in our tests, though most such metals had no gap in HSE06 either.", "r²SCAN can give a metal moments that are too large, or that the real one lacks, and can choose the wrong order.", "r²SCAN puts the magnetic metals Cr, Fe and Co too low in energy beside many of their compounds, so this crystal's energy above the hull may be too high."], "caution": "The crystal's structure or ground state is in some doubt; see the notes after the results.", "structure": {"cell": {"a": 3.688, "b": 14.269, "c": 9.754}, "sites": [["Fe", "4c", 0, 0.4669, 0.25], ["In", "4c", 0, 0.7449, 0.25], ["Zr", "4a", 0, 0, 0], ["S", "4c", 0, 0.0667, 0.25], ["S", "8f", 0, 0.377, 0.0559]], "relaxed_in": "r²SCAN", "starting_structure": "a calculated one from the Open Quantum Materials Database"}, "values": {"filled_shells": {"Fe 3d": {"electrons_per_atom": 6.5, "centre_eV": -3.13, "lower_mark_eV": -5.3, "upper_mark_eV": -0.7}, "In 5s": {"electrons_per_atom": 1.8, "centre_eV": -3.87, "lower_mark_eV": -6.7, "upper_mark_eV": -1.7}, "In 5p": {"electrons_per_atom": 0.9, "centre_eV": null, "lower_mark_eV": null, "upper_mark_eV": -2.2}, "Zr 4d": {"electrons_per_atom": 2.9, "centre_eV": null, "lower_mark_eV": null, "upper_mark_eV": -0.8}, "S 3p": {"electrons_per_atom": 4.7, "centre_eV": -4.23, "lower_mark_eV": -6.1, "upper_mark_eV": -2.0}}, "states_at_the_fermi_level_per_eV_per_atom": 0.22, "mean_states_per_eV_per_atom_in_ranges_from_the_fermi_level": {"−1.5 to 0 eV": 0.34, "−0.3 to 0 eV": 0.25, "0 to 0.3 eV": 0.26, "0 to 1.5 eV": 0.52}, "shares_at_the_fermi_level_percent": {"Fe 3d": 52, "Zr 4d": 27, "S 3p": 11, "In 5p": 4, "In 5s": 1, "the rest": 5}, "states_at_the_fermi_level_per_eV_per_atom_of_its_element": {"Fe 3d": 0.69, "In 5s": 0.009, "In 5p": 0.058, "Zr 4d": 0.36, "S 3p": 0.048}}, "ground_state": {"method": "r²SCAN", "program": "our DFT code", "energy_above_hull_meV_per_atom": 73, "magnetic_order": "ferromagnetic", "kind_of_order_is_decided_in_this_method": false}, "notes_on_the_results": {"notes": ["Part of In 5p lies far down, among the s bands, which pull its lower mark down to −14.1 eV, and can pull its centre too, which comes out at −6.34 eV, so neither is given as a value.", "Part of Zr 4d lies far down, among the s bands, which pull its lower mark down to −10.3 eV, and can pull its centre too, which comes out at −3.94 eV, so neither is given as a value.", "Within 1.5 eV of the Fermi level the density of states, per eV and atom and averaged over about 0.1 eV, is highest (0.90) at +1.40 eV. Within 1.5 eV of the Fermi level it is lowest (0.21) at −0.05 eV.", "The remaining notes are on the crystal's structure and ground state.", "The magnetic order is undecided, since an order that lay near or below parallel spins in rougher runs has no final run on this structure.", "A distortion to a lower symmetry shifts atoms by up to 0.07 Å, which is averaged out in the structure that is given."]}, "run_times": {"this_property": ["Our DFT code, r²SCAN single point with density of states (48 atoms, 48 k-points, 336-point k-mesh for the density of states, spin-polarised): 15 min on 16 vCPUs (AMD EPYC)."]}}